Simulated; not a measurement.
{"material": "amorphous Si₀.₈Ta₀.₂O₁.₈N₀.₂ on 4H-SiC", "family": "amorphous insulators on GaN and silicon carbide", "design": {"channel": "4H-SiC", "host": "Si", "guest": "Ta", "share": 0.2, "nitrogen": 0.1}, "what": "one cell of amorphous Si₀.₈Ta₀.₂O₁.₈N₀.₂", "formula": "Ta8N8O72Si32", "method": "Quenched from the melt with the learned potential PET-MAD, which also gave the vibrations, and relaxed with its cell in r²SCAN (our DFT code). The gap with vibrations is from one snapshot, so its difference from the gap at rest is noisy. A gap is at Γ. It passes over one filled level for every 20 anions, and up to as many empty ones that are spread over fewer than ten atoms. The optical permittivity is from r²SCAN in VASP.", "check_against_measurements": {"summary": "Barriers for holes were compared with 18 photoemission values from three groups, mostly of simple oxides on GaN. A change of insulator within one group's values was 0.63 eV off, against 1.03 eV for predicting no change, but among the metal oxides alone it was hardly better than predicting no change. Barriers for electrons failed the same check (1.6 eV off, no better than no change), and oxynitrides, the interface's own dipole and the other properties are unchecked.", "properties": {"barrier for holes": {"bar": "missed, with an error in a change of 0.63 eV, where 0.5 was allowed and predicting no change gives 1.03", "least_change_taken_as_resolved": "0.65 eV"}}, "failed": {"barrier for electrons": "an error in a change of 1.63 eV, against a bar of 0.50 and 1.60 for predicting no change"}}, "known_limit": "Against 12 measured cases on GaN and SiC, ten of this method's conduction edges were within about 0.8 eV, as often high as low. MgO's was about 3 eV too low, and that of an oxide of Al and Ti 1.5 eV too high. So a change in the barrier for electrons between insulators was no better than predicting none.", "caveats": ["By our own rule, a cell is partly crystallised if its cations' strongest Bragg peak is over half a perfect crystal's. Glassy ones have 0.15 to 0.4 of it, and some lie between.", "The hybrid's gaps of these glasses can miss those of real films by about 2 eV either way. Silica's is 9.9 eV against a measured 8.9 (Afanas'ev and Stesmans, 2000), and MgO's barriers on GaN are 2.3 eV for holes and 0.1 for electrons, against a measured 1.2 and 2.8 (Supardan and colleagues, 2019)."], "quench_ps": 13.8, "partly_crystallised": false, "density_g_cm3": 3.345, "optical_permittivity_zz": 2.544, "gap_ev": {"r2scan": 4.367, "hse06": 5.436, "dielectric_dependent_pbe0": 7.537, "dielectric_dependent_pbe0_with_vibrations": 7.344}, "cations": {"Si": {"anions_around": 3.969, "median_bond_angstrom": 1.629}, "Ta": {"anions_around": 5.25, "median_bond_angstrom": 1.944}}, "largest_force_left_ev_angstrom": 0.049, "structure_from_learned_potential": {"lattice_angstrom": [[12.152, 0.0, 0.0], [0.0, 12.152, 0.0], [0.0, 0.0, 12.152]], "sites_fractional": [["Si", 0.9285, 0.3206, 0.6316], ["N", 0.7188, 0.062, 0.2333], ["Si", 0.6353, 0.5431, 0.3601], ["O", 0.4136, 0.3757, 0.5897], ["O", 0.5863, 0.8561, 0.6792], ["O", 0.3722, 0.675, 0.8628], ["O", 0.0856, 0.4763, 0.133], ["Si", 0.1404, 0.4554, 0.2518], ["O", 0.4341, 0.5629, 0.6294], ["Si", 0.7982, 0.1359, 0.3296], ["O", 0.0167, 0.4058, 0.6829], ["O", 0.9308, 0.3296, 0.4993], ["O", 0.3176, 0.0421, 0.9323], ["N", 0.4031, 0.7549, 0.0784], ["Ta", 0.5974, 0.815, 0.3386], ["O", 0.4179, 0.0545, 0.7396], ["O", 0.6092, 0.6593, 0.2991], ["O", 0.9598, 0.6033, 0.0118], ["O", 0.0726, 0.0368, 0.5494], ["O", 0.7388, 0.9372, 0.5432], ["O", 0.0519, 0.1854, 0.3889], ["O", 0.3599, 0.5422, 0.1316], ["O", 0.8247, 0.5411, 0.6362], ["O", 0.6808, 0.4466, 0.2816], ["O", 0.5514, 0.6221, 0.9622], ["Si", 0.4671, 0.8592, 0.1467], ["Ta", 0.7689, 0.3542, 0.1862], ["O", 0.5189, 0.8327, 0.9101], ["Si", 0.7192, 0.9683, 0.1299], ["Si", 0.8109, 0.6257, 0.5352], ["Ta", 0.3716, 0.327, 0.897], ["O", 0.9549, 0.7307, 0.8188], ["Ta", 0.9653, 0.2289, 0.0128], ["O", 0.3513, 0.44, 0.7976], ["O", 0.9477, 0.0737, 0.0539], ["O", 0.0064, 0.1862, 0.8683], ["Si", 0.3436, 0.4669, 0.6644], ["Si", 0.9007, 0.8425, 0.8587], ["O", 0.121, 0.7418, 0.485], ["O", 0.4595, 0.3541, 0.1731], ["O", 0.0497, 0.4003, 0.3348], ["Si", 0.0288, 0.0574, 0.4232], ["Si", 0.5082, 0.4704, 0.5598], ["O", 0.8359, 0.9016, 0.1278], ["Ta", 0.6191, 0.4867, 0.9373], ["O", 0.7078, 0.4871, 0.8121], ["N", 0.8591, 0.2614, 0.2977], ["O", 0.5635, 0.9724, 0.369], ["Si", 0.998, 0.7497, 0.4331], ["O", 0.1795, 0.7745, 0.862], ["Si", 0.6052, 0.0857, 0.3179], ["O", 0.0577, 0.9146, 0.1481], ["O", 0.1953, 0.0409, 0.7352], ["O", 0.6086, 0.0328, 0.8293], ["Si", 0.3626, 0.0802, 0.0528], ["Si", 0.2889, 0.7535, 0.7914], ["Si", 0.0994, 0.5085, 0.7046], ["Ta", 0.0721, 0.6646, 0.913], ["Si", 0.1022, 0.8681, 0.2629], ["Si", 0.093, 0.982, 0.6692], ["N", 0.8858, 0.0453, 0.3985], ["O", 0.3055, 0.2142, 0.8182], ["Si", 0.6697, 0.8289, 0.5804], ["Si", 0.3445, 0.4135, 0.1464], ["Si", 0.5177, 0.2361, 0.154], ["O", 0.0604, 0.6227, 0.6438], ["O", 0.6824, 0.161, 0.4007], ["O", 0.8055, 0.3403, 0.682], ["O", 0.5832, 0.7834, 0.4874], ["O", 0.529, 0.4985, 0.432], ["O", 0.8116, 0.1097, 0.8315], ["O", 0.9477, 0.1931, 0.6661], ["N", 0.7792, 0.8881, 0.8408], ["O", 0.6091, 0.8806, 0.1538], ["O", 0.4524, 0.8193, 0.273], ["O", 0.706, 0.0248, 0.0107], ["O", 0.0839, 0.2428, 0.1132], ["O", 0.2149, 0.4731, 0.6405], ["O", 0.9218, 0.6461, 0.4651], ["Si", 0.8256, 0.9237, 0.4402], ["O", 0.0162, 0.7728, 0.304], ["O", 0.172, 0.6701, 0.0519], ["Ta", 0.5033, 0.9269, 0.7845], ["Ta", 0.2679, 0.6759, 0.1624], ["O", 0.1035, 0.8507, 0.663], ["O", 0.7274, 0.5703, 0.4508], ["O", 0.8279, 0.2609, 0.0658], ["O", 0.101, 0.9709, 0.3493], ["O", 0.2187, 0.8063, 0.2392], ["O", 0.5219, 0.3654, 0.9259], ["O", 0.5044, 0.1514, 0.2569], ["O", 0.7546, 0.8516, 0.3501], ["O", 0.984, 0.0006, 0.7486], ["O", 0.7586, 0.7323, 0.5964], ["O", 0.7, 0.4568, 0.0531], ["O", 0.6234, 0.4438, 0.6205], ["O", 0.8801, 0.4595, 0.1612], ["Si", 0.9323, 0.1226, 0.7775], ["Si", 0.213, 0.2631, 0.1254], ["O", 0.4149, 0.9771, 0.1151], ["N", 0.2425, 0.3582, 0.2283], ["O", 0.2566, 0.7039, 0.6701], ["N", 0.2886, 0.3437, 0.0277], ["Si", 0.9522, 0.9443, 0.0756], ["O", 0.1998, 0.5748, 0.2742], ["Si", 0.9718, 0.4839, 0.0664], ["Si", 0.3038, 0.0791, 0.8015], ["Si", 0.9751, 0.2965, 0.3772], ["Si", 0.7312, 0.0105, 0.8786], ["N", 0.1147, 0.544, 0.8372], ["O", 0.2675, 0.1403, 0.1255], ["O", 0.9766, 0.8766, 0.9622], ["O", 0.6438, 0.2652, 0.1451], ["O", 0.9756, 0.3844, 0.9776], ["Si", 0.4577, 0.7205, 0.9551], ["O", 0.3571, 0.8638, 0.7673], ["O", 0.9319, 0.855, 0.4835], ["Si", 0.1366, 0.7291, 0.6169], ["Si", 0.7386, 0.4534, 0.6853], ["O", 0.4581, 0.178, 0.0426]]}, "structure_after_r2scan": {"lattice_angstrom": [[12.122, -0.161, 0.021], [-0.161, 12.02, -0.088], [0.021, -0.088, 12.303]], "sites_fractional": [["Si", 0.9194, 0.3207, 0.6283], ["N", 0.7201, 0.0622, 0.2358], ["Si", 0.6322, 0.5371, 0.3624], ["O", 0.4049, 0.373, 0.5922], ["O", 0.5893, 0.8589, 0.677], ["O", 0.3694, 0.6763, 0.8583], ["O", 0.0881, 0.4757, 0.1358], ["Si", 0.1448, 0.4563, 0.2519], ["O", 0.424, 0.5652, 0.6229], ["Si", 0.8011, 0.136, 0.3319], ["O", 0.004, 0.4069, 0.6885], ["O", 0.9329, 0.3317, 0.4988], ["O", 0.3224, 0.0389, 0.9313], ["N", 0.4069, 0.7539, 0.0712], ["Ta", 0.5951, 0.8114, 0.3379], ["O", 0.4249, 0.06, 0.7422], ["O", 0.6049, 0.6528, 0.3022], ["O", 0.9656, 0.6075, 0.0189], ["O", 0.0749, 0.0401, 0.5494], ["O", 0.7403, 0.9397, 0.5392], ["O", 0.0556, 0.1891, 0.3904], ["O", 0.366, 0.5439, 0.1353], ["O", 0.8198, 0.5445, 0.6369], ["O", 0.681, 0.4419, 0.2838], ["O", 0.5503, 0.6202, 0.9533], ["Si", 0.4688, 0.8577, 0.1446], ["Ta", 0.7719, 0.3529, 0.1878], ["O", 0.5226, 0.833, 0.9036], ["Si", 0.7204, 0.9694, 0.1313], ["Si", 0.8082, 0.6256, 0.5351], ["Ta", 0.3668, 0.3348, 0.8924], ["O", 0.951, 0.722, 0.8229], ["Ta", 0.9665, 0.229, 0.0078], ["O", 0.343, 0.4475, 0.7951], ["O", 0.9516, 0.0699, 0.043], ["O", 0.0102, 0.1958, 0.8621], ["Si", 0.3345, 0.4672, 0.6625], ["Si", 0.8961, 0.8314, 0.8682], ["O", 0.1203, 0.7407, 0.4864], ["O", 0.4617, 0.353, 0.1766], ["O", 0.0536, 0.4035, 0.3358], ["Si", 0.0321, 0.0597, 0.4244], ["Si", 0.5003, 0.4698, 0.5606], ["O", 0.8354, 0.9021, 0.1286], ["Ta", 0.6227, 0.4853, 0.9376], ["O", 0.7122, 0.4808, 0.8137], ["N", 0.8627, 0.2625, 0.2985], ["O", 0.5614, 0.9694, 0.3666], ["Si", 0.9987, 0.749, 0.4324], ["O", 0.1798, 0.7799, 0.8632], ["Si", 0.6062, 0.0853, 0.3199], ["O", 0.0561, 0.9188, 0.153], ["O", 0.2004, 0.0393, 0.7332], ["O", 0.6142, 0.0347, 0.8335], ["Si", 0.364, 0.077, 0.0531], ["Si", 0.2874, 0.7562, 0.7908], ["Si", 0.0924, 0.5088, 0.7056], ["Ta", 0.0741, 0.6665, 0.9151], ["Si", 0.104, 0.8698, 0.2631], ["Si", 0.0936, 0.9848, 0.6676], ["N", 0.8889, 0.0456, 0.3973], ["O", 0.3047, 0.2135, 0.8209], ["Si", 0.6688, 0.8308, 0.5766], ["Si", 0.3493, 0.4138, 0.148], ["Si", 0.5192, 0.2344, 0.1587], ["O", 0.0552, 0.6221, 0.6445], ["O", 0.6856, 0.1594, 0.4036], ["O", 0.7925, 0.3383, 0.6681], ["O", 0.5802, 0.7837, 0.4854], ["O", 0.5253, 0.4898, 0.4335], ["O", 0.8165, 0.1106, 0.8381], ["O", 0.9369, 0.1933, 0.6638], ["N", 0.7804, 0.8858, 0.848], ["O", 0.6095, 0.8804, 0.1535], ["O", 0.4513, 0.8105, 0.267], ["O", 0.7074, 0.0256, 0.0144], ["O", 0.085, 0.2429, 0.107], ["O", 0.2052, 0.4699, 0.64], ["O", 0.9196, 0.6446, 0.4646], ["Si", 0.8269, 0.9227, 0.4377], ["O", 0.0196, 0.7704, 0.3049], ["O", 0.1804, 0.6681, 0.0506], ["Ta", 0.5074, 0.9301, 0.7827], ["Ta", 0.2736, 0.6786, 0.1618], ["O", 0.099, 0.8517, 0.6621], ["O", 0.7234, 0.5671, 0.4529], ["O", 0.8319, 0.2583, 0.0694], ["O", 0.1048, 0.9729, 0.3512], ["O", 0.2205, 0.8116, 0.2348], ["O", 0.5181, 0.3662, 0.9203], ["O", 0.5066, 0.1522, 0.2624], ["O", 0.7532, 0.8489, 0.3489], ["O", 0.9869, 0.0063, 0.7466], ["O", 0.7565, 0.7349, 0.5926], ["O", 0.6996, 0.4542, 0.0539], ["O", 0.613, 0.4523, 0.6273], ["O", 0.8807, 0.4637, 0.1625], ["Si", 0.9338, 0.126, 0.776], ["Si", 0.2145, 0.2619, 0.1228], ["O", 0.4124, 0.9743, 0.1174], ["N", 0.2439, 0.3577, 0.2259], ["O", 0.2521, 0.7061, 0.671], ["N", 0.2933, 0.3444, 0.0285], ["Si", 0.9536, 0.9424, 0.0766], ["O", 0.2053, 0.5778, 0.2741], ["Si", 0.9751, 0.4865, 0.0702], ["Si", 0.3083, 0.0766, 0.8024], ["Si", 0.9779, 0.2987, 0.3781], ["Si", 0.7347, 0.0101, 0.8848], ["N", 0.1129, 0.546, 0.8365], ["O", 0.2662, 0.1378, 0.1211], ["O", 0.9768, 0.8642, 0.969], ["O", 0.6463, 0.262, 0.1457], ["O", 0.9761, 0.3872, 0.9799], ["Si", 0.4592, 0.7201, 0.9482], ["O", 0.3578, 0.868, 0.767], ["O", 0.9326, 0.8555, 0.4801], ["Si", 0.133, 0.7297, 0.6171], ["Si", 0.7325, 0.4544, 0.6845], ["O", 0.4631, 0.1731, 0.0491]]}, "run_times": ["r²SCAN and HSE06 on the channel's crystal in our DFT code (8 atoms): 8 s on 16 vCPUs (Intel Xeon).", "melt, quench and vibrations of the glass with PET-MAD, 6 runs (120 atoms): 2,368 to 2,620 s each on 4 vCPUs (AMD EPYC).", "r²SCAN relaxation of the glass in our DFT code, 6 runs (120 atoms): 159 to 442 s each on 16 vCPUs (AMD EPYC, Intel Xeon).", "levels of the glass in our DFT code, once with HSE06 and twice with dielectric-dependent PBE0, 6 runs (120 atoms): 275 to 693 s each on 16 vCPUs (AMD EPYC, Intel Xeon).", "melt and quench of the insulator on the channel with PET-MAD, 10 runs (284 atoms): 1,143 to 1,599 s each on 16 vCPUs (AMD EPYC).", "r²SCAN relaxation of the stack in our DFT code, 10 runs (380 atoms): 215 to 979 s each on 16 vCPUs (Intel Xeon)."]}